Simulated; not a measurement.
{"formula": "Sc5ZrAg4", "space_group": "P4/mmm", "property": "plasma frequency and Fermi velocity", "method": {"name": "r²SCAN", "program": "The DFT code and BoltzTraP2 26.3.1", "known_error": "In our tests on 28 metals, its plasma frequencies missed the measured ones by 13% in the median and were mostly too high, most of all in the magnets Fe and FeSn, at 1.7 and 2.6 times the measured."}, "notes": ["BoltzTraP2 interpolated the bands from 630 irreducible k-points. The sums over the Fermi surface are at 300 K, without spin–orbit coupling. The plasma frequency is Drude's, unscreened. All electrons are taken to have one mean free path λ, which isn't calculated. Correlations that make electrons heavier are left out."], "structure": {"cell": {"a": 3.36, "c": 18.332}, "sites": [["Sc", "1a", 0, 0, 0], ["Sc", "2g", 0, 0, 0.1905], ["Sc", "2g", 0, 0, 0.3828], ["Zr", "1d", 0.5, 0.5, 0.5], ["Ag", "2h", 0.5, 0.5, 0.0945], ["Ag", "2h", 0.5, 0.5, 0.2865]], "relaxed_in": "r²SCAN", "starting_structure": "a calculated one from the Alexandria database"}, "values": {"plasma_frequency_eV": 3.7, "rms_fermi_velocity_1e5_m_per_s": 3.68, "resistivity_times_mean_free_path_1e-16_ohm_m2": 14.0, "lowest_plasma_frequency_eV": 2.55, "highest_plasma_frequency_eV": 4.16, "resistivity_times_mean_free_path_along_best_axis_1e-16_ohm_m2": 11.5, "resistivity_times_mean_free_path_along_worst_axis_1e-16_ohm_m2": 25.0}, "ground_state": {"method": "r²SCAN", "program": "dft", "energy_above_hull_meV_per_atom": 17, "magnetic_order": "none"}, "notes_on_the_results": {"notes": ["The plasma frequency is 4.16 eV in the ab plane and 2.55 along c, with a root mean square of 3.70. On their own k-mesh, these sums have 0.80 states per eV and atom at the Fermi level.", "The resistivity times λ is 11.5 × 10⁻¹⁶ Ω m² in the ab plane and 25.0 along c, with a harmonic mean of 14.0."]}, "run_times": {"this_property": ["r²SCAN single point with band energies (10 atoms, 256 k-points, bands at 56 k-points): 21 s on 4 vCPUs (AMD EPYC).", "r²SCAN single point with band energies, 6 runs (10 atoms, 256 k-points): from 14 s (bands at 126 k-points) to 39 s (bands at 272 k-points) on 16 vCPUs, summing to 2.1 min.", "BoltzTraP2, band interpolation and Boltzmann transport, 4 runs (10 atoms): from 5 s (9 bands, 56 irreducible k-points) to 11 s (10 bands, 630 irreducible k-points) on 4 vCPUs (AMD EPYC), summing to 28 s.", "Together these used 37 vCPU-minutes."]}}